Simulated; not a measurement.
{"material": "amorphous Ge₅₀Se₃₀Te₂₀", "nominal_atomic_percent": {"Ge": 50.0, "Se": 30.0, "Te": 20.0}, "how_its_cells_were_made": "A learned potential (a NEP) cooled 6 melts of about 100 atoms (starting temperature 1200 K) at 0.7 K/ps, under 0.3 GPa, and another, PET-MAD, annealed them. VASP, in r²SCAN+rVV10 without spin, then relaxed each glass's atoms and volume at 0 K. The melts were cooled under a load, which was chosen to bring six trial glasses near their measured densities. So fast a quench leaves more disorder than a real glass has, and the composition may really crystallise or unmix.", "cells": 6, "density": {"method": "The volume that VASP's r²SCAN+rVV10 gave after the learned potential's quench.", "known_error": "It was about 4% under the measured density in 32 chalcogenide glasses and films.", "g_per_cm3": 5.04}, "thermal_conductivity": {"method": "Calculated by the harmonic theory of Allen and Feldman, in r²SCAN+rVV10 without spin, by our plane-wave PAW DFT code. That relaxed each cell's atoms again at its volume, to 0.003 eV/Å, and found its force constants by perturbation theory, at 300 eV and Γ. They were interpolated to 4×4×4 wavevectors, with the long-ranged forces of the Born charges. Those forces are left out in cells 1, 2, 3 and 6, where the filled and empty levels at that k-point, which may be a defect's, lie within 0.5 eV, and the levels there are smeared by 0.05 eV. A mode's diffusivity sums its couplings to the others by the heat flux, and we gave that sum's delta function a Gaussian's standard deviation of 0.37 to 0.4 meV, which is four spacings of the lower half of the modes. The modes have Bose–Einstein statistics, and the structure is frozen at every temperature. Anharmonicity, the long free paths of sound waves, any electrons' heat and a film's interfaces are left out.", "known_error": "It usually reads low, and it failed its check on changes. For about 35 chalcogenide glasses and films at room temperature, it gave a median of about 0.75 of the measured value, and 0.6 to 1.15 for eight in ten. Most bulk selenides read about 0.7, as did Ge₂Sb₂Te₅, the best-measured film, while one laboratory's films and two Te-rich glasses mostly read high. It followed the changes among bulk Ge–Ga–Se glasses, but among like tellurides it did worse than assuming none. Other temperatures are unchecked, and many such glasses soften or crystallise below 600 K.", "numerical_tests": "In tests on about ten chalcogenide cells, another k-point moved the value at 300 K by up to 4%, and the recommended 500 eV by about 1% at most. Leaving out the Born charges' forces lowered it by 2 to 6%. VASP's force constants, with our own sum, gave 7% more in one cell. Twice the atoms moved GeSe₂'s by −1 ± 3%.", "cautions": ["Some of these results are doubtful; see the notes after them."], "at_300_k_w_per_m_k": 0.183, "its_standard_error_over_the_cells": 0.005, "by_cell_at_300_k_w_per_m_k": {"1": 0.179, "2": 0.178, "3": 0.196, "4": 0.196, "5": 0.166, "6": 0.184}, "thermal_diffusivity_at_300_k_mm2_per_s": 0.13, "by_temperature_w_per_m_k": {"100 K": 0.166, "150 K": 0.176, "200 K": 0.18, "250 K": 0.182, "300 K": 0.183, "400 K": 0.184, "500 K": 0.185, "600 K": 0.185}, "notes_on_the_results": {"cautions": ["In cell 4, some interpolated modes away from Γ are imaginary, and are left out."]}}, "minimum_thermal_conductivity": {"method": "Cahill and Pohl's formula, for comparison, with the speeds of sound from Voigt's averages of VASP's r²SCAN+rVV10 elastic constants. For those a learned potential proposed how the ions follow a strain.", "known_error": "It reads high. For about 35 chalcogenides, the value at 300 K was a median 1.3 times the measured one, and 1.1 to 2.1 for eight in ten. Such cells' Young's moduli average about 14% under the measured ones, so the speeds are probably a little low.", "longitudinal_and_transverse_speeds_km_per_s": [2.71, 1.5], "at_300_k_w_per_m_k": 0.34, "at_high_temperature_w_per_m_k": 0.34}, "thermodynamics": {"method": "Our harmonic sums over the same r²SCAN+rVV10 modes of our DFT code, at constant volume.", "known_error": "They weren't checked against measurements. They leave out anharmonicity, expansion, the glass transition and the configurational entropy.", "heat_capacity_j_per_g_k": {"100 K": 0.212, "150 K": 0.249, "200 K": 0.265, "250 K": 0.274, "300 K": 0.279, "400 K": 0.284, "500 K": 0.287, "600 K": 0.288}, "vibrational_entropy_at_300_k_j_per_k_and_mole_of_atoms": 42.0, "zero_point_energy_mev_per_atom": 24.6}, "vibrations": {"method": "Our sums over the same harmonic r²SCAN+rVV10 modes and Allen–Feldman diffusivities of our DFT code, with the cells pooled. A participation ratio is 1 where all atoms share a mode's energy equally.", "known_error": "They weren't checked against measurements. In four cells of various glasses, VASP's wavenumbers agreed within about 5 cm⁻¹ (root mean square). So small a cell describes the lowest band poorly, and overstates a localised mode's participation ratio.", "columns": ["per cent of the modes", "their mean diffusivity in mm²/s", "per cent of the conductivity at 300 K", "their mean participation ratio at Γ", "per cent of the infrared intensity at Γ, by the Born charges of cells 4 and 5"], "by_wavenumber_per_cm": {"0 to 20": [1.5, 0.645, 7.8, 0.26, 0.4], "20 to 40": [7.5, 0.339, 20.3, 0.44, 1.5], "40 to 60": [11.6, 0.245, 22.6, 0.46, 3.2], "60 to 80": [12.7, 0.184, 18.6, 0.48, 5.2], "80 to 100": [11.1, 0.137, 11.9, 0.46, 5.6], "100 to 120": [7.1, 0.091, 5.0, 0.34, 5.8], "120 to 140": [5.7, 0.065, 2.9, 0.26, 9.8], "140 to 160": [6.2, 0.06, 2.8, 0.22, 13.1], "160 to 180": [6.8, 0.049, 2.5, 0.22, 9.6], "180 to 200": [6.6, 0.039, 1.9, 0.2, 11.7], "200 to 220": [6.3, 0.033, 1.5, 0.17, 8.9], "220 to 240": [5.9, 0.027, 1.2, 0.14, 9.6], "240 to 260": [4.6, 0.015, 0.5, 0.11, 6.8], "260 to 280": [4.2, 0.013, 0.4, 0.09, 6.6], "280 to 300": [2.2, 0.006, 0.1, 0.05, 2.1], "300 to 320": [0.1, 0.0, 0.0, 0.03, 0.0]}}, "run_times": ["r²SCAN+rVV10 relaxation, perturbation theory and Allen–Feldman sums in our DFT code, 4 runs (100 atoms): 877 to 990 s each on 16 vCPUs (AMD EPYC).", "r²SCAN+rVV10 relaxation, perturbation theory with a field and Allen–Feldman sums in our DFT code, 2 runs (100 atoms): 939 to 950 s each on 16 vCPUs (AMD EPYC)."]}